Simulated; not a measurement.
{"formula": "Mn3Ni2RhP3", "space_group": "Amm2", "property": "altermagnetism and spin splitting", "method": {"name": "r²SCAN", "program": "dft", "known_error": "Its classing of a given order agreed with a second analysis for all 137 antiferromagnets in our tests, so it is as sure as the calculated order and structure."}, "notes": ["The remaining notes are on the crystal's structure and ground state.", "r²SCAN can give a metal moments that are too large, or that the real one lacks, and can choose the wrong order.", "r²SCAN's large moments on Mn made several metals' volumes over 5% too large in our tests."], "caution": "The crystal's structure or ground state is in some doubt; see the notes after the results.", "structure": {"cell": {"a": 3.516, "b": 10.459, "c": 6.091}, "sites": [["Mn", "2a", 0, 0, 0], ["Mn", "4d", 0, 0.2079, 0.4068], ["Ni", "4e", 0.5, 0.133, 0.7322], ["Rh", "2b", 0.5, 0, 0.3599], ["P", "2a", 0, 0, 0.6209], ["P", "4e", 0.5, 0.1648, 0.0983]], "relaxed_in": "r²SCAN", "starting_structure": "a calculated one, made by putting other elements into a structure from the Materials Project or the Crystallography Open Database and relaxing it with the learned potential PET-OMat"}, "values": {"is_altermagnet": false, "largest_spin_moment_within_a_sphere_μB": 3.61}, "ground_state": {"method": "r²SCAN", "program": "dft", "energy_above_hull_meV_per_atom": 14, "magnetic_order": "antiferromagnetic"}, "notes_on_the_results": {"notes": ["In the calculated order, spins are parallel out to 3.30 Å, and opposed in all of the Mn1–Mn1 pairs at 3.52 Å and in all of the Mn2–Mn2 pairs at 3.52 Å. An element's sites are numbered as they come in the structure. The real crystal's pattern can be another.", "It isn't an altermagnet, since a translation takes one spin's atoms to the other's, which makes the two spins' bands the same at every k-point. None of the orders that were searched is one.", "The remaining notes are on the crystal's structure and ground state.", "Against the structure on which the magnetic orders were first compared, the lowest one's relaxation strains the crystal by up to 1.3% and shifts atoms by up to 0.07 Å."]}}